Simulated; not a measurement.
{"formula": "NaBr·H2O", "space_group": "Pmma", "property": "orbital make-up of the electronic states", "method": {"name": "r²SCAN+rVV10, with Löwdin's projections of the states", "program": "our DFT code", "known_error": "In our tests on 61 crystals, our DFT code and VASP agreed within 0.05 eV on a centre and 1 point on a share nine times in ten, but another choice of orbitals often changes a share by 10 to 60% of itself, and typically moves a centre by 0.1 eV, or by 0.3 for an early metal's d and 0.7 for a metal's p."}, "notes": ["Our DFT code projects the states on free atoms' orbitals, made orthogonal by Löwdin's method, and our own script averages over energy, so counts and shares are approximate.", "A shell's centre is the mean energy of the middle 80% of its filled states, over all its element's atoms, and its marks are the means around their 10% and 90% points. Its count includes its share of the bonds, so a formally empty shell has one too.", "What a shell has below the lowest energy that is counted, as in the 2s bands of N, O and F, is left out, so its count can be short.", "Energies are from the valence-band top, and states are counted down to −12 eV. A shell may have gaps between its marks, so its centre is a mean and needn't be a level. Weight in a distant band can pull a mark far out, and the centre too.", "The shares of the highest filled and the lowest empty state are means over any states that are degenerate with them. Those within 0.3 eV can differ, since a flatter band nearby can outweigh that state.", "These states are calculated without spin–orbit coupling, which would split Br 4p.", "The remaining notes are on the crystal's structure and ground state.", "The gap in r²SCAN+rVV10 is typically 20 to 30% too narrow, by our tests."], "caution": "Some of these results are doubtful; see the notes after them.", "structure": {"cell": {"a": 6.748, "b": 4.202, "c": 5.442}, "sites": [["Na", "2a", 0, 0, 0], ["O", "2e", 0.25, 0, 0.2983], ["H", "4k", 0.25, 0.1807, 0.4108], ["Br", "2f", 0.25, 0.5, 0.7689]], "relaxed_in": "r²SCAN+rVV10", "starting_structure": "a calculated one, made by putting other elements into a structure from the Materials Project or the Crystallography Open Database and relaxing it with the learned potential PET-OMat"}, "values": {"filled_shells": {"O 2p": {"electrons_per_atom": 5.0, "centre_eV": -4.01, "lower_mark_eV": -7.2, "upper_mark_eV": -1.6}, "H 1s": {"electrons_per_atom": 0.4, "centre_eV": -6.68, "lower_mark_eV": -7.3, "upper_mark_eV": -3.5}, "Br 4p": {"electrons_per_atom": 5.7, "centre_eV": -0.62, "lower_mark_eV": -1.2, "upper_mark_eV": -0.2}}, "shares_within_0.3_eV_of_the_valence_band_top_percent": {"Br 4p": 96, "O 2p": 3, "the rest": 1}, "shares_within_0.3_eV_of_the_conduction_band_bottom_percent": {"H 1s": 16, "Br 4p": 2, "O 2p": 1, "the rest": 81}, "shares_of_the_highest_filled_state_percent": {"Br 4p": 100}, "shares_of_the_lowest_empty_state_percent": {"H 1s": 15, "O 2p": 1, "the rest": 84}}, "ground_state": {"method": "r²SCAN+rVV10", "program": "our DFT code", "energy_above_hull_meV_per_atom": 6, "magnetic_order": "none"}, "notes_on_the_results": {"notes": ["The rest of the states lies in shells that aren't named, such as most elements' outer s, or in no orbital, as between the atoms. At the conduction-band bottom it is so large that the named shells are a poor description. Most metals' empty p shells aren't projected on, so their neighbours' counts and shares take in part of that weight."]}, "run_times": {"this_property": ["Our DFT code, r²SCAN+rVV10 single point with density of states (10 atoms, 120 k-points, 1,170-point k-mesh for the density of states): 11 s on 16 vCPUs (Intel Xeon)."]}}